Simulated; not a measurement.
{"formula": "Mg2MnReN4", "space_group": "I-42m", "property": "magnetic ground state among collinear orders", "method": {"name": "r²SCAN", "program": "dft", "known_error": "On metals of V to Ni other than oxides and halides in our tests, it told rightly whether a magnet has a net moment or is an antiferromagnet in 82 of 96, made strong magnets' net moments 14% too large on average, and gave moments to 13 of 22 that have no magnetic order. Its competing phases and elements may have used any of our builds. Put on one zero, their energies agreed within 0.13 meV per atom in nine of ten, but about one magnetic run in fifty ended in another state."}, "notes": ["The moments are spins alone, and a site's is that within a sphere whose radius is about 0.4 of its atom's shortest bond.", "The values with spin–orbit coupling rest on a further run, with no atom moved and the spins started along c. All the others leave it out.", "r²SCAN can give a metal moments that are too large, or that the real one lacks, and can choose the wrong order."], "caution": "Some of these results are doubtful; see the notes after them.", "values": {"magnetic_order": "ferromagnetic", "kind_of_order_is_decided_in_this_method": true, "net_moment_μB_per_formula_unit": 4.0, "magnetisation_T": 0.46, "site_moments_μB": {"Mn": 3.65, "Re": -0.2}, "spin_polarisation_at_fermi_level_percent": -99, "whole_band_gap_of_the_insulating_spin_eV": 1.15, "with_spin_orbit": {"sizes_of_spin_moments_μB": {"Mn": 3.65, "Re": 0.18}, "net_spin_moment_μB_per_formula_unit": 4.03}, "without_it_on_the_same_k_points": {"sizes_of_spin_moments_μB": {"Mn": 3.65, "Re": 0.2}, "net_spin_moment_μB_per_formula_unit": 4.0}, "list_of_orders": [{"order": "parallel spins", "energy_meV_per_magnetic_atom": 0}, {"order": "spins opposed in none of the Mn–Mn pairs at 4.62 Å and all at 5.76 Å", "energy_meV_per_magnetic_atom": 4.0}, {"order": "spins opposed in 1/4 of the Mn–Mn pairs at 4.62 Å and 1/4 at 5.76 Å", "energy_meV_per_magnetic_atom": 21}, {"order": "spins opposed in half of the Mn–Mn pairs at 4.62 Å and half at 5.76 Å", "energy_meV_per_magnetic_atom": 62}, {"order": "spins opposed in all of the Mn–Mn pairs at 4.62 Å and half at 5.76 Å", "energy_meV_per_magnetic_atom": 114}]}, "structure": {"cell": {"a": 4.62, "c": 9.498}, "sites": [["Mg", "4d", 0, 0.5, 0.25], ["Mn", "2a", 0, 0, 0], ["Re", "2b", 0, 0, 0.5], ["N", "8i", 0.229, 0.229, 0.384]], "relaxed_in": "r²SCAN", "starting_structure": "a calculated one from the Alexandria database"}, "ground_state": {"method": "r²SCAN", "program": "dft", "energy_above_hull_meV_per_atom": 71}, "notes_on_the_results": {"notes": ["By their coarse meshes of k-points, the list's energies can be several meV off.", "The polarisation is averaged over about 0.1 eV, and is negative since it favours the minority spin.", "This is the lowest state found from nine collinear starts. The list's distances and energies, per Mn, are from rougher runs with fewer k-points, on the structure relaxed from parallel spins. With the full k-points, and relaxed only where that promised a gain, the best other state lies 5.4 meV per Mn higher.", "The Mn ions lie on a symmetry axis and, by a rough count from the net moment, may have their d level partly filled. Uniform strains that split it led to no clearly lower state, but no run started from a Jahn–Teller distortion that alternates from ion to ion. So r²SCAN could have missed a gap that needs such a distortion, or an order of the orbitals or charges.", "It is a half-metal, with its gap in the majority spin.", "Without a U, r²SCAN may turn an insulating nitride with moments into a metal: in our tests HSE06 opened a gap of over 0.3 eV in 12 of 40 such metals."]}}